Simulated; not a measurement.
{"material": "amorphous Si₈₇B₁₃ oxynitride with 57% N", "family": "silicate glasses and oxynitrides", "design": {"base": "Si", "second": "B", "second_percent": 13, "third": null, "third_percent": 0, "fourth": null, "fourth_percent": 0, "nitrogen": 57}, "nominal_atomic_percent": {"B": 5.19, "N": 34.25, "O": 25.84, "Si": 34.72}, "method": "One cell of this glass, which learned potentials quenched from the melt and DFT then relaxed. One cell's values scatter about the glass's. Springs kept the hot anions from pairing. So fast a quench leaves more disorder than a real glass has, and the composition may really crystallise or unmix. VASP then calculated the cells in r²SCAN+rVV10 at one k-point, without spin. A cell counts as relaxed if no force is over 0.15 eV/Å. A learned potential proposes how the ions follow a strain or a field, and directions in which it slides are pinned. That can leave one cell's modulus a fifth too high. The moduli are Voigt's averages, an upper bound. Neighbours are counted within 1.32 times the cation's usual distance to its three nearest anions, and their means are over the cations. The mean bond length averages each kind of bond's median. The formation energy is from the elements' crystals and molecules, whose runs had their own cutoff and k-meshes, with no correction. The electrons' responses are plain r²SCAN's. The spectrum is of independent electrons on a finer mesh, with the empty bands raised by HSE06's shift. Tauc's line is fitted where α is 30,000 to 200,000 per cm, and no gap is given where it ends well below the cells' lowest transitions. The index is at 633 nm, from ε∞ in a finite field, with that spectrum's dispersion.", "check_against_measurements": {"summary": "Against measurements on dense films and bulk glasses of oxides and oxynitrides, this method's mean error, and its root-mean-square error in a change, were: density 1% low and 5% (45 cases); Young's modulus 18% low and 21% (29 cases); index 1% high and 3% (34 cases); dielectric constant κ 3% low and 37% (76 cases); Tauc gap 13% low and 23% (31 cases, and 1 with no value). Over amorphous materials of all sorts, they were 1% high and 2% for 50 bond lengths, and 1% high and 13% for 53 coordination numbers. No formation energy or thermal conductivity was compared.", "properties": {"density": {"bar": "met", "least_change_taken_as_resolved": "12%"}, "Young's modulus": {"bar": "missed, with an error in a change of 21% (23% among films), against a bar of 11% and 64% for predicting no change", "least_change_taken_as_resolved": "26%"}, "refractive index": {"bar": "missed, with an error in a change of 4.1% among films, against a bar of 3.5% and 19% for predicting no change", "least_change_taken_as_resolved": "7%"}, "dielectric constant κ": {"bar": "missed, with an error in a change of 37% (45% among films), against a bar of 15% and 90% for predicting no change", "least_change_taken_as_resolved": "57%"}, "Tauc gap": {"bar": "missed, with an error in a change of 23%, against a bar of 9% and 39% for predicting no change", "least_change_taken_as_resolved": "26%"}, "mean bond length": {"bar": "missed, with an error in a change of 2.7% among films, against a bar of 2% and 22% for predicting no change", "least_change_taken_as_resolved": "4%"}, "mean coordination number": {"bar": "missed, with an error in a change of 13% (15% among films), against a bar of 10% and 69% for predicting no change", "least_change_taken_as_resolved": "17%"}}}, "caution": "Some of these results are doubtful; see the notes after them.", "atoms_in_the_cell": {"B": 5, "N": 33, "O": 26, "Si": 34}, "density_g_per_cm3": 2.703, "youngs_modulus_gpa": 169.412, "mean_coordination": 3.872, "mean_bond_length_angstrom": 1.674, "formation_energy_ev_per_atom": -1.786, "bulk_modulus_gpa": 106.013, "shear_modulus_gpa": 68.662, "failures": [], "structure_from_the_learned_potential": {"cubic_cell_side_angstrom": 10.523, "positions_angstrom": {"B": [[2.569, 6.392, 10.259], [8.823, 7.878, 6.783], [9.89, 0.859, 8.521], [2.679, 0.378, 0.475], [3.547, 5.827, 3.339]], "N": [[9.889, 5.112, 9.242], [6.266, 1.22, 9.734], [7.177, 2.079, 3.634], [10.465, 9.201, 1.213], [1.424, 6.998, 5.281], [0.464, 3.882, 1.088], [6.074, 7.941, 0.869], [9.058, 6.439, 6.802], [4.879, 8.097, 6.481], [1.896, 8.297, 2.839], [5.615, 0.275, 1.903], [9.922, 8.793, 6.471], [4.544, 9.23, 9.1], [7.415, 3.617, 8.362], [0.941, 10.188, 4.822], [6.452, 5.608, 6.718], [4.549, 6.518, 4.025], [9.823, 8.186, 3.74], [2.208, 9.347, 7.123], [5.509, 9.098, 3.633], [2.274, 5.09, 9.682], [3.884, 1.074, 10.484], [9.519, 1.323, 1.933], [8.666, 3.857, 2.576], [4.499, 0.437, 7.436], [8.533, 2.995, 10.45], [2.757, 5.059, 2.685], [6.472, 5.379, 2.126], [2.428, 1.724, 6.257], [1.074, 6.85, 7.774], [5.456, 2.922, 6.412], [0.47, 0.993, 7.553], [4.811, 1.291, 4.686]], "O": [[10.057, 0.44, 9.809], [7.282, 6.459, 4.485], [8.62, 4.35, 5.27], [3.133, 0.21, 3.014], [2.63, 9.51, 0.516], [4.934, 4.523, 8.685], [8.646, 10.416, 4.448], [0.378, 6.169, 2.62], [3.177, 5.253, 6.973], [3.315, 9.052, 4.862], [8.605, 7.082, 1.501], [0.544, 4.052, 3.849], [5.908, 2.897, 1.394], [7.505, 8.227, 6.852], [3.845, 6.85, 10.193], [9.667, 2.129, 4.526], [7.444, 5.645, 10.243], [1.578, 7.1, 0.357], [5.916, 4.063, 4.009], [6.017, 7.174, 8.82], [8.609, 1.222, 8.196], [0.634, 4.613, 6.784], [0.744, 2.947, 9.022], [1.496, 0.992, 0.827], [3.025, 2.937, 8.254], [7.909, 9.428, 2.157]], "Si": [[0.774, 7.29, 3.699], [8.313, 4.477, 9.569], [1.529, 8.504, 1.173], [3.35, 4.503, 8.467], [8.69, 1.256, 3.554], [10.482, 0.359, 0.847], [6.048, 5.734, 3.695], [1.036, 8.147, 6.698], [4.756, 0.167, 3.397], [6.031, 4.138, 7.529], [1.12, 4.724, 2.473], [4.176, 1.659, 6.29], [1.576, 2.313, 7.741], [6.294, 9.22, 2.062], [6.185, 7.261, 7.237], [5.083, 7.872, 9.954], [1.75, 5.819, 6.492], [0.756, 4.275, 9.958], [9.875, 9.465, 4.862], [7.9, 5.677, 5.811], [4.643, 8.138, 4.752], [9.476, 2.983, 1.347], [2.239, 9.646, 3.807], [7.152, 6.505, 1.053], [1.499, 0.275, 6.379], [6.003, 2.502, 4.793], [7.653, 2.096, 9.198], [9.197, 8.44, 2.136], [9.514, 3.669, 4.099], [4.821, 0.417, 9.135], [5.423, 1.488, 0.726], [6.902, 3.603, 2.521], [10.286, 5.742, 7.74], [3.959, 9.29, 7.441]]}}, "structure_relaxed_by_dft": {"cubic_cell_side_angstrom": 10.505, "positions_angstrom": {"B": [[2.572, 6.366, 10.247], [8.804, 7.877, 6.773], [9.867, 0.835, 8.495], [2.663, 0.381, 0.475], [3.541, 5.836, 3.313]], "N": [[9.883, 5.099, 9.244], [6.244, 1.235, 9.711], [7.16, 2.084, 3.63], [10.439, 9.166, 1.205], [1.432, 6.982, 5.277], [0.476, 3.861, 1.095], [6.068, 7.928, 0.863], [9.038, 6.438, 6.811], [4.852, 8.085, 6.468], [1.902, 8.277, 2.827], [5.609, 0.282, 1.889], [9.908, 8.783, 6.466], [4.529, 9.219, 9.085], [7.417, 3.61, 8.335], [0.934, 10.171, 4.797], [6.431, 5.609, 6.701], [4.535, 6.521, 4.019], [9.807, 8.162, 3.741], [2.199, 9.341, 7.101], [5.504, 9.09, 3.62], [2.282, 5.061, 9.678], [3.867, 1.075, 10.469], [9.499, 1.31, 1.938], [8.663, 3.854, 2.577], [4.487, 0.441, 7.419], [8.529, 2.977, 10.425], [2.773, 5.049, 2.649], [6.466, 5.374, 2.131], [2.419, 1.729, 6.243], [1.082, 6.837, 7.769], [5.447, 2.923, 6.402], [0.465, 0.982, 7.539], [4.797, 1.301, 4.673]], "O": [[10.03, 0.42, 9.787], [7.269, 6.468, 4.485], [8.619, 4.358, 5.267], [3.128, 0.223, 2.976], [2.612, 9.492, 0.495], [4.942, 4.512, 8.687], [8.621, 10.394, 4.452], [0.381, 6.145, 2.628], [3.179, 5.235, 6.973], [3.318, 9.084, 4.841], [8.593, 7.057, 1.497], [0.567, 4.033, 3.854], [5.889, 2.906, 1.397], [7.481, 8.228, 6.828], [3.847, 6.825, 10.176], [9.64, 2.126, 4.533], [7.424, 5.623, 10.221], [1.575, 7.074, 0.353], [5.905, 4.064, 4.01], [6.015, 7.177, 8.804], [8.582, 1.195, 8.169], [0.625, 4.606, 6.776], [0.755, 2.923, 9.019], [1.476, 0.988, 0.834], [3.041, 2.915, 8.241], [7.9, 9.411, 2.154]], "Si": [[0.782, 7.272, 3.7], [8.306, 4.462, 9.553], [1.523, 8.48, 1.163], [3.358, 4.481, 8.467], [8.667, 1.25, 3.553], [10.449, 0.342, 0.844], [6.034, 5.735, 3.696], [1.036, 8.134, 6.696], [4.746, 0.177, 3.384], [6.027, 4.141, 7.517], [1.135, 4.705, 2.473], [4.164, 1.666, 6.278], [1.582, 2.291, 7.74], [6.285, 9.213, 2.052], [6.165, 7.262, 7.221], [5.069, 7.859, 9.94], [1.75, 5.804, 6.489], [0.762, 4.253, 9.952], [9.855, 9.448, 4.859], [7.888, 5.678, 5.808], [4.629, 8.142, 4.739], [9.464, 2.97, 1.348], [2.229, 9.645, 3.777], [7.137, 6.49, 1.045], [1.487, 0.284, 6.351], [5.989, 2.506, 4.785], [7.644, 2.089, 9.171], [9.183, 8.413, 2.14], [9.513, 3.67, 4.1], [4.806, 0.42, 9.114], [5.403, 1.502, 0.719], [6.897, 3.603, 2.523], [10.269, 5.736, 7.743], [3.939, 9.281, 7.426]]}}, "notes_on_the_results": {"known_limit": "Over the 6 cells of amorphous Si₈₇B₁₃ oxynitride with 57% N, 3 of the 31 B atoms have only two neighbours. The learned potential's fast quench often leaves such atoms, so boron's coordination here, and the properties that depend on it, needn't be a real glass's."}, "run_times": ["melt and quench on the learned potential PET-MAD-S 1.6 (with VASP's single points, to correct its pressure), 6 runs (95 to 103 atoms): 4,357 to 8,003 s each on 4 vCPUs (AMD EPYC).", "r²SCAN+rVV10 relaxation in VASP, 6 runs (95 to 103 atoms): 191 to 452 s each on 16 vCPUs (AMD EPYC, Intel Xeon).", "r²SCAN response to a field in VASP, 4 runs (95 to 103 atoms): 375 to 876 s each on 16 vCPUs (AMD EPYC, Intel Xeon).", "r²SCAN+rVV10 force constants in VASP, 4 runs (95 to 103 atoms): 393 to 532 s each on 16 vCPUs (AMD EPYC, Intel Xeon).", "r²SCAN+rVV10 elastic constants in VASP, 6 runs (95 to 103 atoms): 580 to 1,029 s each on 16 vCPUs (AMD EPYC, Intel Xeon).", "HSE06 levels in VASP, 4 runs (95 to 103 atoms): 75 to 126 s each on 16 vCPUs (AMD EPYC, Intel Xeon).", "r²SCAN optical spectrum in VASP, 4 runs (95 to 103 atoms): 299 to 570 s each on 16 vCPUs (AMD EPYC, Intel Xeon).", "r²SCAN response to a field in VASP (again, by damped steps, as the Born charges had missed their sum rule) (103 atoms): 1,255 s on 16 vCPUs (Intel Xeon)."]}